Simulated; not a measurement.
{"formula": "(C12H14N2)Br2", "space_group": "P-1", "property": "spin–orbit splittings at the band edges", "method": {"name": "r²SCAN with spin–orbit coupling", "program": "dft", "known_error": "In our tests on 11 semiconductors with no atom heavier than tellurium, r²SCAN's split-off energies were typically 5% under the measured ones (in Carrier and Wei, arXiv:cond-mat/0403409), while its gaps are usually too narrow, and its spin splittings have had only one test against measurement (Sakano et al., arXiv:1205.3005)."}, "notes": ["The bands, and so the gap, were made self-consistent with spin–orbit coupling, with no atom moved.", "The crystal has an inversion, which with time reversal keeps every level twofold, so no band's spins are split.", "Coordinates of k are in the reciprocal axes of the conventional cell.", "The remaining notes are on the crystal's structure and ground state.", "In a crystal of molecules, the gap in r²SCAN+rVV10 was typically 35 to 45% narrower than by G₀W₀ in our tests."], "structure": {"cell": {"a": 5.421, "b": 6.558, "c": 9.623, "alpha": 78.02, "beta": 83.79, "gamma": 69.86}, "sites": [["C", "2i", 0.0227, 0.1107, 0.2038], ["C", "2i", 0.0903, 0.8954, 0.544], ["C", "2i", 0.1485, 0.1769, 0.0797], ["C", "2i", 0.2041, 0.2935, 0.3291], ["C", "2i", 0.3099, 0.3014, 0.0814], ["C", "2i", 0.3391, 0.3589, 0.2078], ["H", "2i", 0.1017, 0.9915, 0.7863], ["H", "2i", 0.1578, 0.7587, 0.4859], ["H", "2i", 0.1238, 0.1331, -0.019], ["H", "2i", 0.2606, 0.926, 0.5745], ["H", "2i", 0.2167, 0.3325, 0.4319], ["H", "2i", 0.4093, 0.3503, -0.0172], ["H", "2i", 0.4591, 0.4583, 0.2164], ["N", "2i", 0.0518, 0.1709, 0.3252], ["Br", "2i", 0.3369, 0.2787, 0.6949]], "relaxed_in": "r²SCAN+rVV10", "starting_structure": "a measured one from the Crystallography Open Database"}, "values": {"r²SCAN_gap_without_the_coupling_eV": 2.4, "r²SCAN_gap_with_the_coupling_eV": 2.32, "valence_top_at": "near k = (0.25, 0.25, 0.5)", "conduction_bottom_at": "near k = (−0.04, 0.24, 0.16)", "valence_spin_splitting_meV": 0, "valence_spin_splitting_coefficient_α_eV_Å": 0, "conduction_spin_splitting_meV": 0, "conduction_spin_splitting_coefficient_α_eV_Å": 0}, "ground_state": {"method": "r²SCAN+rVV10", "program": "dft", "energy_above_hull_meV_per_atom": 214, "magnetic_order": "none"}, "notes_on_the_results": {"notes": ["Without the coupling, neither edge is a threefold level that lies clear of the other bands, so no split-off energy is given.", "The remaining notes are on the crystal's structure and ground state.", "Its volume ends 6% smaller than in the measured structure from which it began. The calculation leaves out thermal and zero-point expansion."]}, "run_times": {"this_property": ["r²SCAN single point, 2 runs (30 atoms): 5 s (36 k-points) and 17 s (126 k-points) on 16 vCPUs.", "r²SCAN single point with band energies, 3 runs (30 atoms, 36 k-points): from 5 s (bands at 15 k-points) to 12 s (bands at 116 k-points) on 16 vCPUs (AMD EPYC), summing to 25 s.", "r²SCAN+SOC single point with band energies (30 atoms, 36 k-points, with a search for the band edges over many further k-points): 16 s on 16 vCPUs (AMD EPYC).", "Together these used 17 vCPU-minutes."]}}